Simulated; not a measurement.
{"formula": "Rb2CoH5", "space_group": "P4/mmm", "property": "spin–orbit splittings at the band edges", "method": {"name": "r²SCAN with spin–orbit coupling", "program": "dft", "known_error": "In our tests on 11 semiconductors with no atom heavier than tellurium, r²SCAN's split-off energies were typically 5% under the measured ones (in Carrier and Wei, arXiv:cond-mat/0403409), while its gaps are usually too narrow, and its spin splittings have had only one test against measurement (Sakano et al., arXiv:1205.3005)."}, "notes": ["The bands, and so the gap, were made self-consistent with spin–orbit coupling, with no atom moved.", "The crystal has an inversion, which with time reversal keeps every level twofold, so no band's spins are split."], "values": {"r²SCAN_gap_without_the_coupling_eV": 0.92, "r²SCAN_gap_with_the_coupling_eV": 0.88, "valence_top_at": "M", "conduction_bottom_at": "A", "valence_spin_splitting_meV": 0, "valence_spin_splitting_coefficient_α_eV_Å": 0, "conduction_spin_splitting_meV": 0, "conduction_spin_splitting_coefficient_α_eV_Å": 0}, "structure": {"cell": {"a": 6.115, "c": 3.449}, "sites": [["Rb", "2e", 0, 0.5, 0.5], ["Co", "1a", 0, 0, 0], ["H", "1b", 0, 0, 0.5], ["H", "4j", 0.18, 0.18, 0]], "relaxed_in": "r²SCAN", "starting_structure": "a calculated one, made by putting other elements into a structure from the Materials Project or the Crystallography Open Database and relaxing it with the learned potential PET-OMat"}, "ground_state": {"method": "r²SCAN", "program": "dft", "energy_above_hull_meV_per_atom": 65, "magnetic_order": "none"}, "notes_on_the_results": {"notes": ["Without the coupling, neither edge is a threefold level that lies clear of the other bands, so no split-off energy is given.", "The remaining notes are on the crystal's structure and ground state.", "At its size, the gap in r²SCAN is typically 20 to 40% too narrow, by our tests, and can be under half the real one."]}, "run_times": {"this_property": ["r²SCAN+SOC single point with band energies (8 atoms, 128 k-points, with a search for the band edges over many further k-points): 7 s on 16 vCPUs (Intel Xeon)."]}}